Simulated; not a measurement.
{"formula": "Ca2RhIr3Sn4", "space_group": "P-4m2", "property": "optical response and colour of a metal", "method": {"name": "r²SCAN", "program": "dft", "known_error": "In our tests on 21 metals, its reflectance near 633 nm missed the measured one by 4 percentage points in the median, but by 19 to 28 in copper, TiN and AuAl₂, and in an earlier test by 38 in VN."}, "notes": ["The spectrum is that of independent particles, without local fields or spin–orbit coupling. The free electrons' damping isn't calculated, but taken as 0.1 eV. The transitions between bands are smeared by 0.1 eV, and their lifetimes, which would smooth peaks and dips, are left out.", "A reflectance is a flat surface's at normal incidence, and the colour is that of its mirror reflection in daylight. They and ε are means over polarisations. The film is free-standing and has that mean ε, and the sunlight is AM1.5G. The sphere is far smaller than the wavelength, and a value for a range is a mean over photon energy.", "The lowest plasmon is taken as the first energy at which ε₁ rises through zero with an ε₂ under 2, or under 5 if that zero is sharp. The strongest peak of energy loss can lie far higher. Over 8 eV ε₁ often grazes zero, so the plasmon can be many eV wide, and another zero could have counted. Its energy hasn't been tested against measurement."], "structure": {"cell": {"a": 4.432, "c": 10.917}, "sites": [["Ca", "2g", 0, 0.5, 0.241], ["Rh", "1a", 0, 0, 0], ["Ir", "1b", 0.5, 0.5, 0], ["Ir", "2g", 0, 0.5, 0.6338], ["Sn", "1c", 0.5, 0.5, 0.5], ["Sn", "1d", 0, 0, 0.5], ["Sn", "2g", 0, 0.5, 0.8721]], "relaxed_in": "r²SCAN", "starting_structure": "a calculated one from the Alexandria database"}, "values": {"unscreened_plasma_energy_of_free_electrons_eV": 3.59, "least_unscreened_plasma_energy_over_polarisations_eV": 2.29, "polarisation_of_plasmon_and_onset": "across c", "lowest_plasmon_eV": 13.94, "interband_onset_eV": null, "reflectance_percent": {"450 nm": 49, "550 nm": 56, "633 nm": 61, "650 nm": 62}, "permittivity_at_633_nm": {"ε1": -6.8, "ε2": 15}, "interband_ε2": {"0.5 eV": 69, "0.75 eV": 59, "1 eV": 33, "1.25 eV": 33, "1.5 eV": 25, "2 eV": 15, "3 eV": 7.8, "5 eV": 5.7}, "plasmonic_quality_−ε1/ε2_at_633_nm": 0.44, "colour_CIELAB": {"L*": 80, "a*": 1, "b*": 7, "C*": 8}, "sunlight_absorbed_by_an_opaque_piece_percent": 39, "daylight_through_a_10_nm_film_percent": 32, "width_of_hyperbolic_range_eV": 0.0, "absorption_of_a_small_sphere_in_water_um2_per_um3": {"400 to 700 nm": 24, "700 to 1350 nm": 5.1}, "mean_interband_ε2_from_800_to_2500_nm": 43}, "ground_state": {"method": "r²SCAN", "program": "dft", "energy_above_hull_meV_per_atom": 21, "magnetic_order": "none"}, "notes_on_the_results": {"notes": ["The free electrons' plasma energy is 3.59 eV (4.1 across c and 2.3 along c). The plasmon is given for light polarised across c, where the crystal conducts best. That polarisation's ε₁ first rises through zero at 4.03 eV, but with an ε₂ of 5.4 that is too damped to count as a plasmon. The lowest zero that is sharp, or has little loss, is the plasmon at 13.94 eV.", "Up to 8 eV, the mean ε₂ of the transitions between bands has a local peak of 6.7 at 6.2 eV. For light polarised across c, the ε₂ of the transitions between bands is already over 1 at 0.3 eV, the lowest energy that is looked at, so no onset is given. A clear window, in which it stays under 1 just above the plasmon, is looked for only where the plasmon lies under 5 eV.", "At 633 nm, by axis, ε is −5.0 + 18i across c and −10 + 11i along c. Depending on the polarisation, it reflects 58% across c and 68% along c, a contrast of 10 points.", "The absorption of a small sphere of it in water has no strong, clear peak between 0.5 and 5 eV, but rises to 55 μm² per μm³ by 5 eV. The sphere's plasmon needs ε₁ near −3.5 and a small ε₂.", "From 6.53 eV to 7.11 eV, ε₁ is negative for one polarisation and positive for another, and that is the widest of several such stretches. But to count as hyperbolic it has to be larger in size than ε₂ in both, and no such range is 0.05 eV wide. Within that stretch it comes nearest at 6.75 eV, where ε is −0.57 + 6.2i across c and 0.43 + 4.8i along c."]}, "run_times": {"this_property": ["r²SCAN single point with independent-particle optics (10 atoms, 294 k-points, 147-point k-mesh for the optics, 168 bands, k·p interpolation between the k-points): 1.9 min on 4 vCPUs (AMD EPYC)."]}}